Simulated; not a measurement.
{"material": "amorphous Ga₀.₇Hf₀.₃O₁.₆₅ on Si₃Ge", "family": "amorphous insulators on silicon, germanium and other cubic channels", "design": {"channel": "Si3Ge", "host": "Ga", "guest": "Hf", "share": 0.3, "nitrogen": 0}, "what": "one periodic stack of amorphous Ga₀.₇Hf₀.₃O₁.₆₅ and Si₃Ge(001), with two interfaces", "formula": "Ga34Hf15Ge24O97Si64", "method": "A stack is periodic, with two abrupt interfaces on Si₃Ge(001), and has no native oxide, interlayer, hydrogen or fixed charge. The insulator has just enough extra anions to take the electrons of the faces' cut bonds. The channel is an unstrained, ordered cell of eight atoms, and not a random alloy. The insulator was melted and quenched between the faces by the learned potential PET-MAD, with every mass set to 25 u, under restraints that keep the channel whole, its back bonds free of anions, the anions apart and the film unpolarised. Then r²SCAN relaxed it for up to about eight steps at one k-point, with the channel's inner planes held, and lined up the two sides by the potentials at their atoms. The insulator's edges are medians over 6 cells of the glass alone, which PET-MAD quenched and r²SCAN relaxed. They are from PBE0 with 1/ε∞ of exact exchange, in one snapshot of PET-MAD's zero-point and 300 K vibrations. The channel's edges are HSE06's at r²SCAN's lattice, with the valence edge raised as spin–orbit coupling raises r²SCAN's. The code is our DFT code, but for the channel's lattice and spin–orbit shift and the glass's ε∞, which are VASP's.", "check_against_measurements": {"summary": "This method failed its check, against internal photoemission from one group on 12 channels and photoemission from seven groups on silicon. Between channels, a change in the insulator's conduction edge over the channel's valence edge was 0.68 eV off (root mean square), where 0.5 was allowed and predicting no change gives 0.70. A change of insulator was 0.69 eV off for electrons, against 0.64, and 0.87 for holes, against 0.92. Without silica, both were about twice as far off as predicting no change. Against internal photoemission, the conduction edges of insulators other than silica lay 0.5 eV too low on silicon, on average, and 0.5 eV too high on germanium. Barriers for holes were 0.7 eV too high on average, and Al₂O₃'s and HfO₂'s on silicon 0.9 to 2.3 eV too high. Nine of the alloy channels weren't compared, SiGe among them. The channel's gap, which the barrier for electrons subtracts, is unchecked, as are the density, the permittivity and the bonds.", "properties": {}}, "caveats": ["The potential feels no long-range field, and it sets where the ions near the interface end up, and so the interface's dipole. Melting eight pairs again in r²SCAN moved their mean barriers by up to 0.7 eV, and the standard errors leave that out.", "A stack has a gap if r²SCAN gives it over 0.3 eV at its one k-point. The others are averaged in, and the mean is unsound if they are the majority.", "By our own rule, a cell is partly crystallised if its cations' strongest Bragg peak is over half a perfect crystal's. Glassy ones have 0.15 to 0.4 of it, and some lie between.", "The hybrid's gaps of these glasses can miss those of real films by about 2 eV either way. Silica's is 9.9 eV against a measured 8.9 (Afanas'ev and Stesmans, 2000)."], "this_stack": {"electron_barrier_ev": 0.459, "hole_barrier_ev": 3.909, "r2scan_gap_at_one_k_point_ev": 0.4}, "mean_of_all_stacks": {"electron_barrier_ev": 0.221, "hole_barrier_ev": 4.148, "percent_with_a_gap": 50.0}, "partly_crystallised": false, "strongest_bragg_peak_of_the_cations": 0.211, "mean_atom_of_the_channel_faces": {"bonds_to_insulator_anions": 2.0, "bonds_to_insulator_cations": 0.0, "bonds_along_the_face": 0.0, "share_with_under_four_bonds": 0.0}, "largest_force_left_ev_angstrom": 0.156, "quench_ps": 14.4, "structure_from_learned_potential": {"lattice_angstrom": [[10.99, 0.0, 0.0], [0.0, 10.99, 0.0], [0.0, 0.0, 31.838]], "sites_fractional": [["Si", 0.9738, 0.9883, 0.4313], ["Si", 0.2691, 0.2793, 0.4316], ["Si", 0.9747, 0.4831, 0.4354], ["Si", 0.2958, 0.7731, 0.4422], ["Si", 0.479, 0.9976, 0.432], ["Si", 0.7823, 0.2645, 0.4378], ["Si", 0.4809, 0.4826, 0.4315], ["Si", 0.7772, 0.7747, 0.4393], ["Ge", 0.1188, 0.3796, 0.3906], ["Si", 0.3712, 0.1319, 0.3884], ["Ge", 0.1293, 0.8668, 0.3971], ["Si", 0.3816, 0.6331, 0.391], ["Ge", 0.6285, 0.3672, 0.3935], ["Si", 0.8757, 0.1294, 0.3876], ["Ge", 0.626, 0.8756, 0.3941], ["Si", 0.8757, 0.6309, 0.3925], ["Si", 0.002, 0.2515, 0.3453], ["Ge", 0.2455, 0.9985, 0.3474], ["Si", 0.0032, 0.7494, 0.348], ["Ge", 0.2506, 0.5065, 0.347], ["Si", 0.5023, 0.25, 0.3461], ["Ge", 0.7472, 0.001, 0.3462], ["Si", 0.5045, 0.7529, 0.3467], ["Ge", 0.7495, 0.5023, 0.3479], ["Si", 0.1236, 0.1264, 0.302], ["Si", 0.3764, 0.3736, 0.302], ["Si", 0.1236, 0.6264, 0.302], ["Si", 0.3764, 0.8736, 0.302], ["Si", 0.6236, 0.1264, 0.302], ["Si", 0.8764, 0.3736, 0.302], ["Si", 0.6236, 0.6264, 0.302], ["Si", 0.8764, 0.8736, 0.302], ["Si", 0.9986, 0.0014, 0.2598], ["Si", 0.2514, 0.2486, 0.2598], ["Si", 0.9986, 0.5014, 0.2598], ["Si", 0.2514, 0.7486, 0.2598], ["Si", 0.4986, 0.0014, 0.2598], ["Si", 0.7514, 0.2486, 0.2598], ["Si", 0.4986, 0.5014, 0.2598], ["Si", 0.7514, 0.7486, 0.2598], ["Ge", 0.1236, 0.3736, 0.2167], ["Si", 0.3764, 0.1264, 0.2167], ["Ge", 0.1236, 0.8736, 0.2167], ["Si", 0.3764, 0.6264, 0.2167], ["Ge", 0.6236, 0.3736, 0.2167], ["Si", 0.8764, 0.1264, 0.2167], ["Ge", 0.6236, 0.8736, 0.2167], ["Si", 0.8764, 0.6264, 0.2167], ["Si", 0.9986, 0.2486, 0.1726], ["Ge", 0.2514, 0.0014, 0.1726], ["Si", 0.9986, 0.7486, 0.1726], ["Ge", 0.2514, 0.5014, 0.1726], ["Si", 0.4986, 0.2486, 0.1726], ["Ge", 0.7514, 0.0014, 0.1726], ["Si", 0.4986, 0.7486, 0.1726], ["Ge", 0.7514, 0.5014, 0.1726], ["Si", 0.1236, 0.1264, 0.1294], ["Si", 0.3764, 0.3736, 0.1294], ["Si", 0.1236, 0.6264, 0.1294], ["Si", 0.3764, 0.8736, 0.1294], ["Si", 0.6236, 0.1264, 0.1294], ["Si", 0.8764, 0.3736, 0.1294], ["Si", 0.6236, 0.6264, 0.1294], ["Si", 0.8764, 0.8736, 0.1294], ["Si", 0.0033, 0.9988, 0.0854], ["Si", 0.2538, 0.2438, 0.086], ["Si", 0.0058, 0.4968, 0.0873], ["Si", 0.2494, 0.7459, 0.0869], ["Si", 0.5012, 0.0012, 0.0881], ["Si", 0.7568, 0.2423, 0.0855], ["Si", 0.5063, 0.4959, 0.0877], ["Si", 0.7534, 0.7433, 0.0886], ["Ge", 0.126, 0.3669, 0.0423], ["Si", 0.3831, 0.1217, 0.0427], ["Ge", 0.1217, 0.8642, 0.0415], ["Si", 0.3798, 0.6198, 0.0472], ["Ge", 0.6286, 0.3677, 0.0433], ["Si", 0.8862, 0.1231, 0.0399], ["Ge", 0.6251, 0.8688, 0.048], ["Si", 0.8822, 0.6229, 0.0464], ["Si", 0.9905, 0.2667, 0.9953], ["Ge", 0.2732, 0.973, 0.9994], ["Si", 0.9845, 0.7472, 0.9988], ["Ge", 0.2884, 0.4678, 0.0015], ["Si", 0.4969, 0.2547, 0.9996], ["Ge", 0.7754, 0.962, 0.0026], ["Si", 0.482, 0.7623, 0.0073], ["Ge", 0.78, 0.4798, 0.001], ["O", 0.306, 0.5661, 0.7304], ["O", 0.9881, 0.0026, 0.9198], ["O", 0.2741, 0.2337, 0.898], ["Ga", 0.5357, 0.4628, 0.8394], ["Ga", 0.3462, 0.5003, 0.6756], ["O", 0.3661, 0.3468, 0.6583], ["O", 0.932, 0.7242, 0.7747], ["O", 0.2194, 0.2451, 0.4781], ["O", 0.2396, 0.1946, 0.5762], ["Hf", 0.5052, 0.0408, 0.6635], ["O", 0.3253, 0.7001, 0.5932], ["O", 0.2641, 0.914, 0.5507], ["O", 0.987, 0.5214, 0.7095], ["O", 0.2389, 0.0037, 0.9463], ["O", 0.8966, 0.8757, 0.8451], ["O", 0.9663, 0.9149, 0.5437], ["O", 0.9372, 0.4058, 0.7952], ["Ga", 0.1503, 0.62, 0.9228], ["Ga", 0.2522, 0.9718, 0.8092], ["O", 0.7461, 0.7559, 0.577], ["Ga", 0.0523, 0.8451, 0.7662], ["Hf", 0.7599, 0.1747, 0.6166], ["O", 0.392, 0.8887, 0.8304], ["O", 0.9893, 0.5976, 0.6219], ["O", 0.6546, 0.8871, 0.7851], ["O", 0.4975, 0.0509, 0.5632], ["Ga", 0.9099, 0.6907, 0.7135], ["O", 0.7512, 0.5423, 0.9499], ["Hf", 0.5904, 0.1654, 0.5206], ["Ga", 0.7223, 0.0354, 0.7659], ["Hf", 0.9929, 0.3911, 0.851], ["Hf", 0.8424, 0.7104, 0.8337], ["O", 0.8073, 0.1303, 0.8059], ["Hf", 0.2489, 0.2156, 0.665], ["O", 0.8823, 0.8454, 0.9829], ["Hf", 0.3444, 0.8828, 0.8949], ["Hf", 0.6187, 0.6751, 0.9142], ["O", 0.219, 0.9986, 0.8662], ["O", 0.2235, 0.8223, 0.7738], ["O", 0.34, 0.0609, 0.6346], ["O", 0.4809, 0.6081, 0.6673], ["O", 0.3877, 0.3895, 0.8555], ["O", 0.0806, 0.3957, 0.5523], ["Ga", 0.8379, 0.6775, 0.6179], ["Hf", 0.2556, 0.3231, 0.5326], ["Ga", 0.6457, 0.5536, 0.683], ["O", 0.6131, 0.5202, 0.5569], ["Ga", 0.3316, 0.0534, 0.5761], ["O", 0.8939, 0.557, 0.8672], ["O", 0.7663, 0.7628, 0.8988], ["O", 0.8544, 0.7858, 0.6642], ["O", 0.4402, 0.3453, 0.7656], ["Ga", 0.7043, 0.6463, 0.5327], ["O", 0.2696, 0.5096, 0.9464], ["O", 0.1917, 0.3041, 0.7164], ["Ga", 0.9779, 0.096, 0.7089], ["Ga", 0.4151, 0.7459, 0.6387], ["O", 0.3944, 0.3533, 0.9852], ["O", 0.056, 0.7978, 0.7102], ["O", 0.6712, 0.6721, 0.8265], ["Ga", 0.3581, 0.7647, 0.5381], ["Hf", 0.513, 0.7576, 0.8151], ["O", 0.0815, 0.9971, 0.7904], ["O", 0.0411, 0.6581, 0.9638], ["O", 0.3053, 0.8097, 0.6812], ["O", 0.515, 0.8745, 0.6285], ["O", 0.6798, 0.2711, 0.5686], ["O", 0.992, 0.2089, 0.7514], ["O", 0.5753, 0.1988, 0.9626], ["Ga", 0.597, 0.0898, 0.9191], ["Ga", 0.3907, 0.2129, 0.8548], ["O", 0.3396, 0.1295, 0.8051], ["O", 0.0417, 0.2074, 0.8515], ["O", 0.4841, 0.7406, 0.8808], ["O", 0.8767, 0.3763, 0.4491], ["O", 0.4461, 0.5771, 0.8083], ["Ga", 0.3338, 0.4734, 0.7795], ["O", 0.532, 0.5282, 0.4764], ["O", 0.5259, 0.074, 0.4719], ["O", 0.7383, 0.7142, 0.483], ["Ga", 0.0488, 0.4767, 0.6563], ["O", 0.2024, 0.5555, 0.6509], ["O", 0.0902, 0.3157, 0.6408], ["O", 0.7144, 0.0168, 0.535], ["O", 0.7315, 0.5517, 0.6335], ["O", 0.003, 0.0719, 0.4724], ["O", 0.5232, 0.7771, 0.5411], ["O", 0.6607, 0.4162, 0.7128], ["Ga", 0.7135, 0.2187, 0.8471], ["O", 0.8302, 0.3238, 0.8779], ["O", 0.3833, 0.8929, 0.448], ["Hf", 0.062, 0.3866, 0.7494], ["Ga", 0.7426, 0.4348, 0.5844], ["Hf", 0.6216, 0.8992, 0.5733], ["Ga", 0.1589, 0.6611, 0.6077], ["Ga", 0.0025, 0.2961, 0.5906], ["O", 0.7501, 0.2013, 0.4833], ["O", 0.8878, 0.3671, 0.9827], ["O", 0.7273, 0.9862, 0.6189], ["O", 0.6091, 0.1764, 0.6513], ["O", 0.6523, 0.3628, 0.8144], ["O", 0.4547, 0.2903, 0.5244], ["O", 0.1257, 0.0494, 0.6855], ["O", 0.0312, 0.5429, 0.477], ["Hf", 0.89, 0.0566, 0.5209], ["Ga", 0.2732, 0.4011, 0.8997], ["O", 0.8452, 0.5419, 0.5505], ["O", 0.5501, 0.1955, 0.8697], ["O", 0.6374, 0.944, 0.7007], ["O", 0.7234, 0.671, 0.7195], ["O", 0.4755, 0.7624, 0.7508], ["Hf", 0.8361, 0.9393, 0.9009], ["Ga", 0.009, 0.5461, 0.5331], ["O", 0.1008, 0.68, 0.5528], ["O", 0.6131, 0.5038, 0.8886], ["O", 0.8612, 0.9814, 0.7328], ["O", 0.0685, 0.2221, 0.9556], ["O", 0.3787, 0.8508, 0.9876], ["O", 0.8688, 0.8916, 0.4508], ["Ga", 0.1505, 0.887, 0.671], ["Ga", 0.796, 0.9467, 0.6719], ["Ga", 0.6158, 0.3366, 0.7578], ["O", 0.1778, 0.4333, 0.7951], ["O", 0.3864, 0.1148, 0.7073], ["Ga", 0.7777, 0.4673, 0.8991], ["O", 0.4794, 0.9786, 0.9154], ["O", 0.5562, 0.6933, 0.9711], ["O", 0.3269, 0.4841, 0.5427], ["O", 0.115, 0.8278, 0.619], ["Ga", 0.9778, 0.1277, 0.804], ["O", 0.3702, 0.3861, 0.4416], ["Ga", 0.4251, 0.1768, 0.7577], ["Ga", 0.106, 0.8542, 0.5597], ["Hf", 0.1269, 0.1067, 0.9084], ["O", 0.7149, 0.9828, 0.9523], ["Ga", 0.6318, 0.8054, 0.7335], ["O", 0.1261, 0.4799, 0.8866], ["Ga", 0.316, 0.7374, 0.7338], ["O", 0.2833, 0.72, 0.4892], ["O", 0.6006, 0.1618, 0.7592], ["O", 0.8563, 0.3448, 0.6174], ["Ga", 0.4831, 0.4612, 0.5262], ["O", 0.2298, 0.7468, 0.9038], ["O", 0.7388, 0.084, 0.8841], ["O", 0.9246, 0.1595, 0.5706], ["O", 0.8726, 0.107, 0.6646]]}, "structure_after_r2scan": {"lattice_angstrom": [[10.99, 0.0, 0.0], [0.0, 10.99, 0.0], [0.0, 0.0, 31.838]], "sites_fractional": [["Si", 0.97, 0.9892, 0.4294], ["Si", 0.2667, 0.2809, 0.4299], ["Si", 0.9703, 0.4852, 0.4331], ["Si", 0.2902, 0.7771, 0.4395], ["Si", 0.4752, 0.0, 0.4294], ["Si", 0.779, 0.265, 0.4351], ["Si", 0.479, 0.4841, 0.4285], ["Si", 0.7722, 0.7755, 0.436], ["Ge", 0.1157, 0.3803, 0.39], ["Si", 0.368, 0.1336, 0.3872], ["Ge", 0.1255, 0.8683, 0.3965], ["Si", 0.3792, 0.636, 0.3903], ["Ge", 0.6259, 0.3671, 0.3921], ["Si", 0.8745, 0.1302, 0.3863], ["Ge", 0.6223, 0.8777, 0.3929], ["Si", 0.873, 0.6323, 0.3911], ["Si", 0.0013, 0.2513, 0.3444], ["Ge", 0.2446, 0.9981, 0.3466], ["Si", 0.002, 0.7492, 0.3471], ["Ge", 0.2504, 0.5064, 0.3464], ["Si", 0.5007, 0.2493, 0.3451], ["Ge", 0.7473, 0.0008, 0.3452], ["Si", 0.5031, 0.7528, 0.3457], ["Ge", 0.7494, 0.5016, 0.3468], ["Si", 0.1236, 0.1264, 0.302], ["Si", 0.3764, 0.3736, 0.302], ["Si", 0.1236, 0.6264, 0.302], ["Si", 0.3764, 0.8736, 0.302], ["Si", 0.6236, 0.1264, 0.302], ["Si", 0.8764, 0.3736, 0.302], ["Si", 0.6236, 0.6264, 0.302], ["Si", 0.8764, 0.8736, 0.302], ["Si", 0.9986, 0.0014, 0.2598], ["Si", 0.2514, 0.2486, 0.2598], ["Si", 0.9986, 0.5014, 0.2598], ["Si", 0.2514, 0.7486, 0.2598], ["Si", 0.4986, 0.0014, 0.2598], ["Si", 0.7514, 0.2486, 0.2598], ["Si", 0.4986, 0.5014, 0.2598], ["Si", 0.7514, 0.7486, 0.2598], ["Ge", 0.1236, 0.3736, 0.2167], ["Si", 0.3764, 0.1264, 0.2167], ["Ge", 0.1236, 0.8736, 0.2167], ["Si", 0.3764, 0.6264, 0.2167], ["Ge", 0.6236, 0.3736, 0.2167], ["Si", 0.8764, 0.1264, 0.2167], ["Ge", 0.6236, 0.8736, 0.2167], ["Si", 0.8764, 0.6264, 0.2167], ["Si", 0.9986, 0.2486, 0.1726], ["Ge", 0.2514, 0.0014, 0.1726], ["Si", 0.9986, 0.7486, 0.1726], ["Ge", 0.2514, 0.5014, 0.1726], ["Si", 0.4986, 0.2486, 0.1726], ["Ge", 0.7514, 0.0014, 0.1726], ["Si", 0.4986, 0.7486, 0.1726], ["Ge", 0.7514, 0.5014, 0.1726], ["Si", 0.1236, 0.1264, 0.1294], ["Si", 0.3764, 0.3736, 0.1294], ["Si", 0.1236, 0.6264, 0.1294], ["Si", 0.3764, 0.8736, 0.1294], ["Si", 0.6236, 0.1264, 0.1294], ["Si", 0.8764, 0.3736, 0.1294], ["Si", 0.6236, 0.6264, 0.1294], ["Si", 0.8764, 0.8736, 0.1294], ["Si", 0.0027, 0.9991, 0.0844], ["Si", 0.2526, 0.2442, 0.0857], ["Si", 0.0046, 0.499, 0.0868], ["Si", 0.2483, 0.7461, 0.0865], ["Si", 0.5004, 0.0016, 0.0877], ["Si", 0.7552, 0.2439, 0.0851], ["Si", 0.5043, 0.4994, 0.0867], ["Si", 0.7512, 0.7443, 0.088], ["Ge", 0.1245, 0.3682, 0.0418], ["Si", 0.3819, 0.1218, 0.0418], ["Ge", 0.1216, 0.8633, 0.0396], ["Si", 0.3771, 0.624, 0.0446], ["Ge", 0.6278, 0.371, 0.0423], ["Si", 0.8825, 0.1235, 0.0385], ["Ge", 0.6201, 0.8678, 0.0466], ["Si", 0.8796, 0.6246, 0.045], ["Si", 0.9888, 0.2677, 0.995], ["Ge", 0.2754, 0.9716, 0.998], ["Si", 0.9773, 0.7516, 0.9971], ["Ge", 0.286, 0.468, 0.0007], ["Si", 0.4935, 0.2582, 0.9998], ["Ge", 0.7679, 0.9632, 0.0012], ["Si", 0.4803, 0.7642, 0.0032], ["Ge", 0.7809, 0.4798, 0.9997], ["O", 0.2946, 0.5621, 0.7347], ["O", 0.971, 0.0168, 0.9163], ["O", 0.271, 0.231, 0.8963], ["Ga", 0.5252, 0.4226, 0.8437], ["Ga", 0.3328, 0.5013, 0.6798], ["O", 0.3549, 0.3525, 0.6576], ["O", 0.9216, 0.727, 0.7737], ["O", 0.2182, 0.2507, 0.4772], ["O", 0.2354, 0.2011, 0.5763], ["Hf", 0.4912, 0.0437, 0.6653], ["O", 0.3128, 0.7048, 0.5926], ["O", 0.2506, 0.9196, 0.5503], ["O", 0.9733, 0.5273, 0.7081], ["O", 0.2311, 0.0011, 0.9449], ["O", 0.8876, 0.8848, 0.8426], ["O", 0.9551, 0.9185, 0.5422], ["O", 0.9201, 0.4051, 0.7923], ["Ga", 0.1423, 0.6151, 0.9226], ["Ga", 0.2419, 0.9619, 0.81], ["O", 0.7368, 0.7563, 0.5745], ["Ga", 0.0422, 0.8466, 0.765], ["Hf", 0.7497, 0.1726, 0.6142], ["O", 0.3682, 0.8671, 0.8331], ["O", 0.9782, 0.5997, 0.6207], ["O", 0.6464, 0.8963, 0.7837], ["O", 0.4868, 0.0543, 0.5609], ["Ga", 0.8962, 0.6944, 0.7129], ["O", 0.7507, 0.5392, 0.9476], ["Hf", 0.5819, 0.1678, 0.5188], ["Ga", 0.7144, 0.0411, 0.7658], ["Hf", 0.9924, 0.3948, 0.8464], ["Hf", 0.8389, 0.7142, 0.8339], ["O", 0.8036, 0.133, 0.805], ["Hf", 0.2372, 0.2223, 0.6626], ["O", 0.8772, 0.8519, 0.98], ["Hf", 0.3333, 0.8786, 0.898], ["Hf", 0.6241, 0.6714, 0.9135], ["O", 0.2075, 0.9935, 0.8668], ["O", 0.2103, 0.8194, 0.7726], ["O", 0.3291, 0.0649, 0.6344], ["O", 0.4654, 0.6135, 0.6678], ["O", 0.3576, 0.4132, 0.8507], ["O", 0.0741, 0.3993, 0.5504], ["Ga", 0.8262, 0.681, 0.6172], ["Hf", 0.2508, 0.3284, 0.5318], ["Ga", 0.6304, 0.5598, 0.6816], ["O", 0.6085, 0.5246, 0.5537], ["Ga", 0.3231, 0.0565, 0.5759], ["O", 0.8892, 0.5558, 0.8643], ["O", 0.7712, 0.7637, 0.8983], ["O", 0.842, 0.7878, 0.6632], ["O", 0.426, 0.3435, 0.7678], ["Ga", 0.7078, 0.6452, 0.5299], ["O", 0.2615, 0.5069, 0.9453], ["O", 0.1735, 0.3156, 0.7124], ["Ga", 0.9672, 0.1013, 0.7071], ["Ga", 0.4017, 0.7502, 0.6386], ["O", 0.3922, 0.3552, 0.983], ["O", 0.04, 0.8053, 0.7088], ["O", 0.6692, 0.6867, 0.8267], ["Ga", 0.3429, 0.7689, 0.5371], ["Hf", 0.5006, 0.7471, 0.8174], ["O", 0.074, 0.9975, 0.7893], ["O", 0.0307, 0.6662, 0.9603], ["O", 0.2938, 0.8106, 0.6822], ["O", 0.5005, 0.8799, 0.6271], ["O", 0.6721, 0.2742, 0.5667], ["O", 0.9867, 0.211, 0.7501], ["O", 0.5706, 0.2033, 0.9614], ["Ga", 0.5938, 0.0883, 0.9221], ["Ga", 0.3946, 0.1618, 0.8627], ["O", 0.3438, 0.1095, 0.8072], ["O", 0.0395, 0.2102, 0.8491], ["O", 0.4914, 0.7618, 0.8861], ["O", 0.8719, 0.378, 0.4462], ["O", 0.4467, 0.5771, 0.8089], ["Ga", 0.3223, 0.4693, 0.7895], ["O", 0.531, 0.5276, 0.4736], ["O", 0.5213, 0.0778, 0.4693], ["O", 0.7314, 0.7168, 0.4802], ["Ga", 0.0397, 0.4805, 0.6558], ["O", 0.1922, 0.5601, 0.6519], ["O", 0.0808, 0.3218, 0.6376], ["O", 0.7046, 0.022, 0.5349], ["O", 0.7181, 0.5559, 0.632], ["O", 0.9969, 0.0714, 0.471], ["O", 0.5067, 0.7871, 0.5396], ["O", 0.6298, 0.4171, 0.708], ["Ga", 0.7105, 0.2277, 0.8439], ["O", 0.8279, 0.3222, 0.8749], ["O", 0.3788, 0.8959, 0.445], ["Hf", 0.0484, 0.393, 0.7482], ["Ga", 0.7317, 0.4374, 0.5832], ["Hf", 0.6095, 0.9006, 0.5722], ["Ga", 0.1478, 0.6652, 0.6082], ["Ga", 0.9909, 0.3015, 0.5884], ["O", 0.7456, 0.2007, 0.4807], ["O", 0.8867, 0.3671, 0.98], ["O", 0.7244, 0.9841, 0.6168], ["O", 0.5961, 0.1721, 0.6476], ["O", 0.6569, 0.3731, 0.8093], ["O", 0.448, 0.295, 0.5225], ["O", 0.1143, 0.0541, 0.6833], ["O", 0.0257, 0.5455, 0.4751], ["Hf", 0.8803, 0.0603, 0.5186], ["Ga", 0.264, 0.398, 0.8979], ["O", 0.8404, 0.54, 0.5479], ["O", 0.5409, 0.2496, 0.8624], ["O", 0.6244, 0.9418, 0.6982], ["O", 0.7104, 0.6744, 0.7184], ["O", 0.4644, 0.7682, 0.7527], ["Hf", 0.8242, 0.9445, 0.8974], ["Ga", 0.0048, 0.549, 0.5313], ["O", 0.0914, 0.6842, 0.5525], ["O", 0.6113, 0.5041, 0.8855], ["O", 0.8482, 0.9889, 0.7302], ["O", 0.0673, 0.2245, 0.9548], ["O", 0.3896, 0.8588, 0.9765], ["O", 0.8639, 0.8923, 0.4472], ["Ga", 0.1407, 0.8908, 0.6712], ["Ga", 0.7839, 0.9498, 0.671], ["Ga", 0.601, 0.3439, 0.756], ["O", 0.1555, 0.4328, 0.797], ["O", 0.375, 0.1212, 0.7085], ["Ga", 0.7757, 0.464, 0.897], ["O", 0.4523, 0.0353, 0.8974], ["O", 0.5608, 0.6894, 0.9699], ["O", 0.3205, 0.4913, 0.5387], ["O", 0.104, 0.8318, 0.6191], ["Ga", 0.9738, 0.1295, 0.8027], ["O", 0.3683, 0.3876, 0.438], ["Ga", 0.418, 0.175, 0.7602], ["Ga", 0.0934, 0.8585, 0.56], ["Hf", 0.1193, 0.1106, 0.9076], ["O", 0.696, 0.9744, 0.9499], ["Ga", 0.62, 0.8095, 0.7346], ["O", 0.1162, 0.4789, 0.8863], ["Ga", 0.3079, 0.7329, 0.7349], ["O", 0.2719, 0.7276, 0.4871], ["O", 0.5937, 0.1659, 0.757], ["O", 0.845, 0.3465, 0.6156], ["Ga", 0.4778, 0.4662, 0.5235], ["O", 0.2231, 0.7419, 0.9021], ["O", 0.713, 0.0861, 0.8803], ["O", 0.9175, 0.1639, 0.5677], ["O", 0.8627, 0.1133, 0.6625]]}, "definitions": "The barrier for holes is the channel's valence edge less the insulator's, and that for electrons is the insulator's conduction edge less the channel's. By our own rule, the glass's valence edge passes over one filled level for every 20 anions, which in oxides usually puts it 0.2 to 0.7 eV under the highest, and with nitrogen can put it further. Its conduction edge passes over up to as many empty levels that are spread over fewer than ten atoms.", "run_times": ["r²SCAN and HSE06 on the channel's crystal in our DFT code (8 atoms): 120 s on 16 vCPUs (Intel Xeon).", "melt, quench and vibrations of the glass with PET-MAD, 6 runs (114 atoms): 2,426 to 3,129 s each on 4 vCPUs (AMD EPYC).", "r²SCAN relaxation of the glass in our DFT code, 6 runs (114 atoms): 169 to 341 s each on 16 vCPUs (AMD EPYC, Intel Xeon).", "levels of the glass in our DFT code, once with HSE06 and twice with dielectric-dependent PBE0, 6 runs (114 atoms): 512 to 925 s each on 16 vCPUs (AMD EPYC, Intel Xeon).", "melt and quench of the insulator on the channel with PET-MAD, 10 runs (234 atoms): 522 to 1,609 s each on 16 vCPUs (AMD EPYC, Intel Xeon).", "r²SCAN relaxation of the stack in our DFT code, 10 runs (234 atoms): 173 to 796 s each on 16 vCPUs (AMD EPYC, Intel Xeon)."]}